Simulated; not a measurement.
{"formula": "KAsSe2", "space_group": "Cc", "property": "a U for most anions' p and metals' d shells, and the gap", "method": {"name": "ACBN0, starting from the crystal as relaxed in r²SCAN+rVV10", "program": "Octopus 16.4; Quantum ESPRESSO 7.5", "run_in": "PBEsol+U by ACBN0", "as_run": ["Octopus calculated a U, less its J, for each shell below, from its own orbitals and occupations by ACBN0, self-consistently in PBEsol, without spin or spin–orbit coupling and with no atom moved."], "by_quantity": ["band gap: PBEsol with ACBN0's U's"], "in_general": "ACBN0 gives most anions' p shells and most metals' filled or filling d shells a U, from their Hartree–Fock energy, self-consistently in PBEsol without spin–orbit coupling. Its orbitals aren't orthogonalised, which can change gaps by 1 eV. A magnet starts from its ground state's order, and its orbitals' states aren't searched. On 67 crystals, four magnetic, our tests missed measured gaps by 0.5 eV on average, and by up to 2.4. Octopus calculates the U's and the bands, and Quantum ESPRESSO checks the gap with the same U's. Our own scripts read the gaps from them.", "caveats": ["It is sometimes given in P1, a subgroup of this structure's Cc."]}, "notes": ["Octopus calculated a U, less its J, for each shell below, from its own orbitals and occupations by ACBN0, self-consistently in PBEsol, without spin or spin–orbit coupling and with no atom moved.", "The band edges were sought on the k-mesh, and at the ground state's own edges and nearest valleys."], "structure": {"cell": {"a": 7.72, "b": 10.449, "c": 12.673, "beta": 108.74}, "sites": [["K", "4a", 0, 0.028, 0], ["K", "4a", 0.0606, 0.2808, 0.7653], ["As", "4a", 0.014, 0.4275, 0.4419], ["As", "4a", 0.0683, 0.3412, 0.173], ["Se", "4a", 0.3057, 0.4881, 0.2085], ["Se", "4a", 0.3557, 0.2259, 0.004], ["Se", "4a", 0.3409, 0.0529, 0.7416], ["Se", "4a", 0.3773, 0.1285, 0.4764]], "relaxed_in": "r²SCAN+rVV10", "starting_structure": "a calculated one from the Materials Project"}, "values": {"band_gap_by_ACBN0_in_eV": 1.86, "mean_U_of_the_most_electronegative_anion's_p_shell_by_ACBN0_in_eV": 3.1}, "notes_on_the_results": {"notes": ["Hubbard U: As1 4p 0.64, As2 4p 0.63, Se1 4p 3.20, Se2 4p 3.10, Se3 4p 3.02 and Se4 4p 3.12 eV. No other shell gets one. A state counts towards a U by its share on that shell, so the U is smaller, often by half, where the shell's band mixes with another.", "Band gap: those U's give 1.86 eV (Quantum ESPRESSO, which checks it, gives 1.87 eV). It is indirect, and the least direct one is 1.94 eV. In plain PBEsol, on the same structure, the gap is 1.46 eV."]}, "run_times": {"this_calculation": ["Octopus, PBEsol ACBN0 self-consistent DFT+U ground state with a second run without U (16 atoms, 32 k-points, 38×38×74 real-space grid): 1.7 h on 32 vCPUs (Intel Xeon)."]}}